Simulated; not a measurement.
{"formula": "La2OSeF2", "space_group": "P6_3/m", "property": "Bader charges", "method": {"name": "r²SCAN, with Bader's analysis of the density", "program": "our DFT code", "known_error": "In our tests on over 100 crystals, our DFT code's and VASP's mean charges of an element differed by 0.01 e in the median, and by about 0.3 e at most, in perchlorates, where our DFT code's match a calculation with all the electrons."}, "notes": ["Sites are numbered by element in the order of the structure's list, and are given only where an element's atoms differ by 0.05 e or more.", "A Bader charge is not an oxidation state: in a salt it's usually smaller, and in an alloy it also counts how the atoms share the space.", "Our own script averages the atoms' charges, and gives any maximum of the density on a bond between two like atoms of a non-metal or metalloid to those atoms.", "The remaining notes are on the crystal's structure and ground state.", "The gap in r²SCAN is typically 20 to 30% too narrow, by our tests."], "values": {"mean_charges_e": {"La": 2.14, "O": -1.35, "Se": -1.3, "F": -0.82}, "charges_of_unlike_sites_e": {"La1": 2.24, "La2": 2.05}, "mean_basin_volumes_Å3": {"La": 18.9, "O": 13.2, "Se": 33.1, "F": 13.7}}, "structure": {"cell": {"a": 14.088, "c": 3.992}, "sites": [["La", "6h", 0.0536, 0.2894, 0.25], ["La", "6h", 0.1195, 0.6035, 0.25], ["O", "6h", 0.4286, 0.0156, 0.25], ["Se", "6h", 0.4852, 0.282, 0.25], ["F", "6h", 0.068, 0.752, 0.25], ["F", "6h", 0.2114, 0.1098, 0.25]], "relaxed_in": "r²SCAN", "starting_structure": "a calculated one from the Open Quantum Materials Database"}, "ground_state": {"method": "r²SCAN", "program": "our DFT code", "energy_above_hull_meV_per_atom": 0, "magnetic_order": "none"}, "notes_on_the_results": {"notes": ["The basins leave out 2% of the cell, where the density is under 0.001 electrons per bohr³."]}, "run_times": {"this_property": ["Our DFT code, r²SCAN single point with Bader charges (36 atoms, 90 k-points): 26 s on 16 vCPUs (AMD EPYC)."]}}